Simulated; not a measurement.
{"formula": "MgFe2Al9", "space_group": "P6/mmm", "property": "magnetocrystalline anisotropy and orbital moments", "method": {"name": "r²SCAN with spin–orbit coupling, in the projected form, by second variation, summed by tetrahedra", "program": "dft", "known_error": "On 20 ferromagnetic metals in our tests, given their measured structures and orders, it had the measured easy direction for 16 and the anisotropy constant within a factor of two for 10, but another order can reverse its sign. r²SCAN has no unique form for spins that can tilt. On 60 random magnets with small cells, in the DFT code but with smearing, older PAW data and coarser k-meshes, the spin–orbit part in its multicollinear form, which we trust less, differed from the projected form's by a median of 21%, and had the other sign for 6. In the projected form, second variation came within 10% of self-consistent runs for 56 of the 58 of those that had both."}, "notes": ["The anisotropy is for 0 K, and includes the dipolar energy. We haven't tested the orbital moments against measurements.", "The remaining notes are on the crystal's structure and ground state.", "r²SCAN puts the magnetic metals Cr, Fe and Co too low in energy beside many of their compounds, so one that has been made can seem unstable, most of all where that element is among its competing phases.", "r²SCAN can give a metal moments that are too large, or that the real one lacks, and can choose the wrong order."], "values": {"anisotropy_constant_MJ_per_m3": 0.096, "anisotropy_energy_meV_per_magnetic_atom": 0.057, "easy_axis": "c", "hard_axis": "[120]", "direction_is_clear_of_the_k_point_error": true, "orbital_moments_μB": {"spins along c": {"Fe": 0.019}, "spins along a": {"Fe": 0.021}}}, "structure": {"cell": {"a": 8.236, "c": 3.268}, "sites": [["Mg", "1a", 0, 0, 0], ["Fe", "2c", "1/3", "2/3", 0], ["Al", "3f", 0.5, 0, 0], ["Al", "6m", 0.1987, 0.3974, 0.5]], "relaxed_in": "r²SCAN", "starting_structure": "a guess, made by putting other elements into another crystal's structure, and relaxing or resizing it with learned potentials"}, "ground_state": {"method": "r²SCAN", "program": "dft", "energy_above_hull_meV_per_atom": 60, "magnetic_order": "antiferromagnetic"}, "notes_on_the_results": {"notes": ["In the calculated order, spins are parallel out to 3.27 Å, and opposed in 2/3 of the Fe–Fe pairs at 4.76 Å and in 2/3 at 5.77 Å. The real crystal's pattern can be another.", "Spin–orbit coupling is added to the collinear state by second variation. In r²SCAN the spin moments within atomic spheres are Fe ±1.06 μB.", "The easiest direction is c. Spins along a cost 0.057 meV per magnetic atom more, and along [120], the hardest, 0.093. The barrier between the first two is K = 0.096 MJ/m³, to within about 0.004 from the k-points and how they are summed. The order has less symmetry than the crystal, and this is for the domain whose spins are reversed by the shortest step along [110] and kept by that along a.", "In meV per magnetic atom, the energy along a less that along c is made of +0.053 from spin–orbit coupling in second variation with smearing, −0.001 from removing the smearing and +0.006 from the dipolar fields between the atoms (without a sample's shape). Half the change in each element's spin–orbit energy is Mg +0.000, Fe +0.051, Al +0.001. That splits what two elements cause together equally between them, and would add up to the first part if second order were exact.", "Orbital moments are means over a site's atoms, projected on orthogonalised (Löwdin) atomic orbitals, in second variation, and positive where parallel to the atom's spin.", "The dipolar part is summed over the spin density of the run without spin–orbit coupling. It leaves out each atom's field on itself, taking an atom to be all the points that lie nearest to it.", "In its projected form, r²SCAN sees the spin density only along the direction that is being tested, so a tilt of the spins away from that direction has no exchange field.", "The finest k-mesh has 960 points. The directions' energies are summed on it by tetrahedra, which have no smearing but converge more slowly with the k-mesh. The density, the spin and orbital moments and the elements' shares have a Gaussian smearing of 0.1 eV. The PAW data and the cutoff, of 561 eV, are the defaults of the DFT code."]}, "run_times": {"this_property": ["r²SCAN single point (24 atoms, 120 k-points, spin-polarised): 21 s on 8 vCPUs (Intel Xeon).", "NumPy and SciPy, dipolar sum over the spin density: 7 s on 8 vCPUs (Intel Xeon).", "r²SCAN single point with force-theorem magnetic anisotropy, continued from the converged state (24 atoms, 120 k-points, 960-point k-mesh for the non-self-consistent bands, spin-polarised): 3.7 min on 8 vCPUs (Intel Xeon).", "Together these used 34 vCPU-minutes."]}}